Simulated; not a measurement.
{"formula": "Mg2Ag3", "space_group": "Fdd2", "property": "relaxed structure and formation energy", "method": {"name": "r²SCAN", "program": "dft", "known_error": "On alloys and other crystals with few anions or none in our tests, it missed measured formation enthalpies by 0.05 eV per atom and volumes by 1.5% on average. Its competing phases and elements may have used any of our builds. Put on one zero, their energies agreed within 0.13 meV per atom in nine of ten, but about one magnetic run in fifty ended in another state."}, "notes": ["A learned potential took the relaxation's first steps, and DFT finished it. No distortion of lower symmetry was looked for, except any that an order of spins or orbitals brings, so the crystal may be unstable against one.", "The hull is built from a list of measured and predicted phases of these elements, in the same method. Most of those were relaxed by a learned potential and then loosely by DFT, which in a few left the potential's cell as it was.", "In our tests the cohesive energies of 22 transition metals missed by 0.4 eV per atom on average, and a compound carries its elements' errors in proportion.", "The states at the Fermi level are averaged over about 0.1 eV.", "A label such as Ag1 counts that element's sites, in the structure's order.", "The formation energy is relative to hcp Mg and fcc Ag."], "structure": {"cell": {"a": 9.691, "b": 13.899, "c": 5.304}, "sites": [["Mg", "16b", 0.0333, 0.1974, 0], ["Ag", "8a", 0, 0, 0.0654], ["Ag", "16b", 0.0428, 0.1016, 0.5292]], "relaxed_in": "r²SCAN", "before_relaxation": {"source": "a calculated one from the Alexandria database", "space_group": "Fdd2", "cell": {"a": 9.766, "b": 14.005, "c": 5.378}, "sites": [["Mg", "16b", 0.0345, 0.1977, 0], ["Ag", "8a", 0, 0, 0.0675], ["Ag", "16b", 0.0445, 0.1024, 0.5307]]}}, "values": {"formation_energy_eV_per_atom": -0.155, "energy_above_hull_meV_per_atom": 24, "cohesive_energy_eV_per_atom": 2.56, "band_gap_eV": 0.0, "states_at_fermi_level_per_eV_per_atom": 0.26, "unenhanced_sommerfeld_coefficient_mJ_per_K2_per_mol_of_atoms": 0.62, "density_g_per_cm3": 6.92, "volume_Å3_per_atom": 17.86, "magnetic_order": "none", "dimensions_of_bonding": 3, "is_polar": true, "nearest_neighbours_Å": {"Mg–Ag": 2.78}, "neighbours": {"Mg": "9 Ag at 2.78 to 3.11 Å and 2 Mg at 3.10 Å", "Ag1": "6 Mg (4 at 2.78 and 2 at 3.01 Å) and 6 Ag (2 at 2.87, 2 at 3.09 and 2 at 3.20 Å) [distorted anticuboctahedron]", "Ag2": "6 Mg at 2.83 to 3.11 Å and 6 Ag at 2.84 to 3.20 Å"}, "lowest_mixture_of_other_formulas": [{"formula": "MgAg", "space_group": "Pm-3m", "share_of_atoms": 0.6, "formation_energy_eV_per_atom": -0.211, "structure_is_from": "the Materials Project"}, {"formula": "MgAg3", "space_group": "Cmcm", "share_of_atoms": 0.4, "formation_energy_eV_per_atom": -0.13, "structure_is_by_analogy": true}], "energy_above_that_mixture_meV_per_atom": 24}, "notes_on_the_results": {"notes": ["Another structure of this formula, one from Alexandria in space group I4/mmm, lies 12 meV per atom below the crystal. That structure has a formation energy of −0.167 eV per atom and 17.8 Å³ per atom, and is listed with 5 atoms in its primitive cell. On its own mesh of k-points, that structure's gap is zero in r²SCAN.", "No lower state came from starting with parallel spins."]}, "run_times": {"relaxation_and_ground_state": ["The learned potential PET-MAD, first guess at the structure, which DFT may not use (10 atoms): 14 s on 4 vCPUs (AMD EPYC).", "r²SCAN single point, 5 runs (10 atoms): from 18 s (240 k-points, light settings) to 38 s (500 k-points) on 4 vCPUs (Intel Xeon), summing to 2.2 min.", "r²SCAN relaxation, 2 runs (10 atoms): 11 s (240 k-points, 4 steps) and 43 s (500 k-points, 5 steps) on 16 vCPUs (Intel Xeon).", "r²SCAN single point with band energies (10 atoms, 240 k-points, bands at 218 k-points): 10 s on 16 vCPUs (AMD EPYC).", "Together these used 27 vCPU-minutes."]}}